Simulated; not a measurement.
{"formula": "Sr8AuN4", "space_group": "R-3m", "property": "surface energy and work function", "of": {"face": "(1 0 -1 1)", "terminations": ["2 Sr, with AuN2 at 1.46 Å beneath it as cut", "2 Sr, with 2 N at 1.46 Å beneath it as cut"]}, "method": {"name": "r²SCAN+rVV10 on a slab", "program": "dft", "known_error": "In our r²SCAN tests, work functions were 0.2 eV too low on average and up to 0.7 (37 faces of 16 crystals), and five elements' mean surface energies within 21% of measurement; compounds' are untested."}, "notes": ["The surface stress is rough: in our test on one face of a metal, it went from 0.8 to 1.9 N/m with the mesh and the thickness.", "The cut breaks 7.0 Sr–N (2.59 to 2.60 Å) and 3.5 Sr–Au (3.14 Å) bonds per nm², for the two new faces together.", "The slab's two sides differ, so its energy and stress are their means, and any pair of numbers is in the order of the terminations.", "The slab is bare and stoichiometric. A learned potential (PET-OMat) chose its cut and starting positions, from which r²SCAN+rVV10 relaxed it, with its middle held. A reconstruction may have been missed, and no other thickness was tried.", "The values leave out spin–orbit coupling."], "caution": "Some of these results are doubtful; see the notes after them.", "structure": {"cell": {"a": 7.669, "c": 21.478}, "sites": [["Sr", "6c", 0, 0, 0.2295], ["Sr", "18h", 0.1666, 0.8334, 0.5634], ["Au", "3a", 0, 0, 0], ["N", "3b", 0, 0, 0.5], ["N", "9d", 0.5, 0, 0.5]], "relaxed_in": "r²SCAN+rVV10", "starting_structure": "a calculated one from the Alexandria database", "slab": {"atoms": 26, "thickness_A": 12.7, "surface_cell": {"a": 7.67, "b": 8.42, "gamma": 117.1}}}, "values": {"mean_surface_energy_J_per_m2": 0.77, "work_function_eV": [2.57, 2.53], "mean_tensile_surface_stress_averaged_over_directions_N_per_m": 1.0, "outer_atoms_move_out_from_slab_middle_A": [{"Sr": {"least": -0.14, "greatest": -0.03}}, {"Sr": 0.0}]}, "ground_state": {"method": "r²SCAN+rVV10", "program": "dft", "energy_above_hull_meV_per_atom": 0, "magnetic_order": "none"}, "notes_on_the_results": {"notes": ["Those differ slightly, which adds to the error of any difference between the runs, and can by itself fail a check.", "Relaxing moves Sr atoms by up to 1.2 Å, so the values are of a face that has rearranged, and may no longer end as it was cut."]}, "run_times": {"this_property": ["The learned potential PET-OMat, first guess at the structure, which DFT may not use (13 atoms): 9 s on 4 vCPUs (AMD EPYC).", "The learned potential PET-OMat, screening and relaxations of candidate slabs, 3 runs (at most 112 atoms): from 82 s (1 face) to 7.0 min (13 faces) on 16 vCPUs (AMD EPYC), summing to 10 min.", "r²SCAN+rVV10 relaxation in a fixed cell, 3 runs (cell with vacuum, 5 steps): from 19 s (26 atoms, 25 k-points) to 86 s (52 atoms, 15 k-points) on 16 vCPUs, summing to 2.6 min.", "r²SCAN+rVV10 single point, 7 runs: from 18 s (13 atoms, 640 k-points) to 2.1 min (26 atoms, 400 k-points) on 16 vCPUs, summing to 9.2 min.", "r²SCAN+rVV10 relaxation in a fixed cell (26 atoms, 25 k-points, cell with vacuum, 7 steps): 10 min on 16 vCPUs (Intel Xeon).", "r²SCAN+rVV10 single point (26 atoms, 64 k-points, cell with vacuum): 3.8 min on 16 vCPUs (Intel Xeon).", "Together these used 9.6 vCPU-hours.", "These runs were for 4 cuts of its faces together."]}}